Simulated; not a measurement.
{"formula": "KTiBr3", "space_group": "P1", "property": "band gap and magnetic moments under pressure", "method": {"name": "r²SCAN+U+rVV10 (U = 1.4 eV on Ti), from cells of slightly less and more volume with the shape and atoms relaxed, at 0 K", "program": "dft", "known_error": "In our tests of r²SCAN on nine mostly stiff crystals without moments, the gap's dE/d ln V was on average 1.0 eV from the measured one and its dE/dP 7 meV per GPa, though a soft crystal's error per GPa can be many times that, and those tests say nothing of a magnet's slopes."}, "notes": ["The remaining notes are on the crystal's structure and ground state.", "In our tests on five chlorides and bromides, the gap in r²SCAN with a U was up to 1.5 eV too narrow.", "r²SCAN+U+rVV10 can choose the wrong magnetic order, or give one to a crystal that really has none.", "With a U, an order of the d orbitals can distort a crystal far more than it really does."], "caution": "The crystal's structure or ground state is in some doubt; see the notes after the results.", "values": {"gap_slope_with_pressure_meV_per_GPa": 127, "gap_slope_with_log_volume_eV": -2.0, "least_direct_gap_slope_with_log_volume_eV": -1.97, "log_moment_slope_with_log_volume": 0.14, "hydrostatic_bulk_modulus_GPa": 15.7}, "structure": {"cell": {"a": 6.526, "b": 12.652, "c": 12.676, "alpha": 60.14, "beta": 89.93, "gamma": 89.94}, "sites": [["K", "1a", 0, 0, 0], ["K", "1a", 0.0006, 0.3114, 0.3479], ["K", "1a", 0.0021, 0.6487, 0.663], ["K", "1a", 0.4991, 0.6407, 0.34], ["K", "1a", 0.5006, 0.3283, 0.9923], ["K", "1a", 0.5034, 0.9918, 0.677], ["Ti", "1a", 0.138, 0.9854, 0.3363], ["Ti", "1a", 0.1387, 0.6534, 0.0031], ["Ti", "1a", 0.336, 0.3197, 0.6704], ["Ti", "1a", 0.6371, 0.653, 0.0041], ["Ti", "1a", 0.6396, 0.9861, 0.3361], ["Ti", "1a", 0.836, 0.3201, 0.6704], ["Br", "1a", 0.0844, 0.4969, 0.5077], ["Br", "1a", 0.0869, 0.1573, 0.6555], ["Br", "1a", 0.0895, 0.3073, 0.8466], ["Br", "1a", 0.3843, 0.4659, 0.1516], ["Br", "1a", 0.3859, 0.7982, 0.4775], ["Br", "1a", 0.3881, 0.6934, 0.8162], ["Br", "1a", 0.389, 0.0338, 0.1484], ["Br", "1a", 0.3889, 0.8008, 0.0442], ["Br", "1a", 0.3897, 0.1266, 0.384], ["Br", "1a", 0.585, 0.333, 0.4938], ["Br", "1a", 0.5862, 0.4831, 0.6842], ["Br", "1a", 0.5895, 0.1427, 0.8325], ["Br", "1a", 0.885, 0.5131, 0.9551], ["Br", "1a", 0.8852, 0.8386, 0.2952], ["Br", "1a", 0.8872, 0.6056, 0.1913], ["Br", "1a", 0.8881, 0.947, 0.5232], ["Br", "1a", 0.8897, 0.8411, 0.8627], ["Br", "1a", 0.8907, 0.1732, 0.188]], "relaxed_in": "r²SCAN+U+rVV10 (U = 1.4 eV on Ti)", "starting_structure": "a calculated one from the Materials Project"}, "ground_state": {"method": "r²SCAN+U+rVV10", "program": "dft", "energy_above_hull_meV_per_atom": 0, "band_gap_eV": 2.04, "magnetic_order": "ferrimagnetic"}, "notes_on_the_results": {"notes": ["With 2% less and more volume (steps of 0.02 in ln V), and the shape and atoms relaxed, in the same magnetic order, the pressure changes by +0.34 and −0.29 GPa, which is a bulk modulus of 15.7 GPa. Each 1% of volume changes a by 0.33%, b by 0.32% and c by 0.34%, and the angles too.", "The r²SCAN+U+rVV10 gap changes by +43 meV when squeezed and by −37 meV when stretched, so dE/d ln V is −2.00 eV and dE/dP is 127.2 meV per GPa.", "The least direct gap changes by +42 meV when squeezed and by −37 meV when stretched, so its dE/d ln V is −1.97 eV and its dE/dP is 125.8 meV per GPa.", "The integral of the spin density's size, which is 0.40 μB per atom, changes by −0.28% when squeezed and by +0.26% when stretched, so d ln m/d ln V is 0.14.", "The remaining notes are on the crystal's structure and ground state.", "The crystal's relaxation moved far from the starting structure.", "The crystal's structure is within 0.1 Å of space group P6_3.", "The crystal's relaxation began in space group P6_3 with 30 atoms in the primitive cell, and didn't keep that symmetry.", "Its opposed Ti moments are equal, as in an antiferromagnet, and it counts as ferrimagnetic only because no symmetry relates their sites."]}, "run_times": {"this_property": ["r²SCAN+U+rVV10 relaxation in a fixed cell, 11 runs (30 atoms, 48 k-points, spin-polarised): from 2.4 min (1 step) to 13 min (5 steps) on 16 vCPUs (AMD EPYC), summing to 92 min.", "r²SCAN+U+rVV10 single point with band energies, 3 runs (30 atoms, 48 k-points, bands at 48 k-points, spin-polarised): 2.6 to 3.9 min each on 16 vCPUs (AMD EPYC), summing to 9.9 min.", "Together these used 27 vCPU-hours."]}}